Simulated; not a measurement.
{"formula": "CsCu2Br3", "space_group": "Cmcm", "property": "pair of antisites", "of": {"defect": "Cs and Cu on each other's sites", "charge": 0}, "method": {"name": "r²SCAN+rVV10 supercell, relaxed in a fixed cell", "program": "dft", "known_error": "It wasn't checked against measurement; in our tests larger cells changed it by up to 0.52 eV, and may change it by more where the two atoms aren't neighbours or leave their sites."}, "notes": ["Only the neutral defect was calculated, though in a crystal with a gap a charged one may cost less.", "The remaining notes are on the crystal's structure and ground state.", "r²SCAN binds monovalent Cu in halides too weakly against divalent Cu and the metal, by 0.3 to 0.5 eV for each Cu atom in our tests against measurement. So it makes the real CuCl, CuBr and CuI unstable, and halides with less Cu too stable.", "r²SCAN+rVV10 puts Cu's and Ag's filled d levels too high, so such a compound's gap is typically 1 to 2 eV too narrow, and can close."], "caution": "The crystal's structure or ground state is in some doubt; see the notes after the results.", "values": {"energy_to_exchange_two_nearby_atoms_eV": null}, "structure": {"cell": {"a": 9.556, "b": 12.222, "c": 5.733}, "sites": [["Cs", "4c", 0, 0.1679, 0.25], ["Cu", "8e", 0.365, 0, 0], ["Br", "4c", 0, 0.6316, 0.25], ["Br", "8g", 0.2201, 0.8839, 0.25]], "relaxed_in": "r²SCAN+rVV10", "starting_structure": "a measured one from the Crystallography Open Database"}, "ground_state": {"method": "r²SCAN+rVV10", "program": "dft", "energy_above_hull_meV_per_atom": 1, "magnetic_order": "none"}, "notes_on_the_results": {"notes": ["Its energy isn't settled. Of the 40 atoms over 5.0 Å away, it moves 6 by more than the 0.5 Å that is allowed. The largest such move is Br's 0.99 Å, so the supercell may be too small for it, or the crystal unstable. In a supercell of 72 atoms that repeats every 11.5 Å, the calculation gave 2.05 eV for the exchange of Cs–Cu (4.49 Å). The swap is set against the supercell relaxed without it, which lies 0.11 eV under the undistorted crystal. A lone swap's energy in this crystal may be very different, so nothing here counts as a value. A learned potential (PET-OMat) gave DFT its first guess. Cs–Cu (4.29 Å) doesn't count, since on relaxing one of the two atoms goes back to its own site. But the exchange of Cs–Cu (4.29 Å) then leaves another defect, with an atom of Cu 2.1 Å from the nearest Cu site. That takes only about 0.6 eV, on the relaxation's k-points and with no further check, so the crystal may disorder more easily than its swap suggests.", "The remaining notes are on the crystal's structure and ground state.", "Its volume ends 5% smaller than in the measured structure from which it began, which is beyond the usual error."]}, "run_times": {"this_property": ["The learned potential PET-OMat, relaxations of a supercell with an antisite pair (72 atoms, 2 defect positions): 2.9 min on 16 vCPUs (AMD EPYC).", "r²SCAN+rVV10 relaxation in a fixed cell, 3 runs (72 atoms, 6 k-points): from 1.9 min (10 steps) to 3.5 min (25 steps) on 16 vCPUs (AMD EPYC), summing to 7.7 min.", "r²SCAN+rVV10 single point, 6 runs (72 atoms): from 64 s (6 k-points, spin-polarised) to 79 s (15 k-points) on 16 vCPUs (AMD EPYC), summing to 7.0 min.", "r²SCAN+rVV10 single point, 2 runs (12 atoms): 9 s (36 k-points) and 15 s (90 k-points) on 4 vCPUs (AMD EPYC).", "Together these used 4.7 vCPU-hours.", "Its runs, timed or not, include those on the perfect crystal."]}}